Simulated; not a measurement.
{"property": "XPS core-level shifts at a defect", "host": "monoclinic HfO₂", "formula": "HfO2", "space_group": "P2_1/c", "defect": "S on a site of O next to Ti on a site of Hf", "symbol": "S_O–Ti_Hf(0)", "charge": 0, "series": ["Core-level shifts of S in monoclinic HfO₂", "Core-level shifts of Ti in monoclinic HfO₂", "Core-level shifts of the host's atoms around a guest on a site of O next to Ti on a site of Hf in monoclinic HfO₂"], "method": "Every value is calculated by DFT, and not measured, in the plane-wave PAW program VASP 6.6.1. The cell has 144 sites, on a lattice from r²SCAN in our DFT code, with one mean-value k-point, a cutoff of 410 eV and the PAW files Hf_sv_GW, O, S_GW and Ti_sv. The start is the lowest state of this charge in an earlier search of many sites, shapes and spins, in r²SCAN and HSE06. Its relaxation is in the meta-GGA r²SCAN, as a closed shell. That state's bonds, charges and core levels are used to choose at most three atoms, within 5.5 Å of the defect. On that structure, r²SCAN, the screened hybrid HSE06 and the GGA PBEsol give each one's binding energy as the difference of two total energies (ΔSCF), without and with a whole core hole. Its electron leaves the cell, the valence electrons relax, and the atoms and the other core electrons are held. The hole has no spin, and there is no spin–orbit coupling. Such an energy holds a constant of the PAW file, so only its shift is given, from a reference in the same supercell. Our own code aligns each cell with the perfect one by its far atoms' core levels, and takes out the potential of a charged defect's images, as Kumagai and Oba's point charges (Phys. Rev. B 89, 195205) in the crystal's calculated static permittivity. Bader charges are from critic2, with the smooth valence density summed in the whole density's basins, so they can differ from all-electron ones. The warm-ups start from neutral atoms' density, which in a charged cell draws a harmless warning from VASP's mixer (BRMIX).", "definitions": "A positive shift is to a higher binding energy. It's that between two peaks of one sample, with one Fermi level, in the limit of few defects. A defect that moves the Fermi level also moves all the peaks together, which isn't counted. A charged defect's own potential is counted, with no screening by free carriers or by a nearby defect of the other sign. The initial-state part is from the Kohn–Sham core level in the ground state, and the screening part is the rest, which is negative where the electrons screen the hole better than at the reference. The final state is the one that an SCF with a closed shell reached, and there are no satellites, widths or intensities. Few atoms lie beside a dilute defect, so a shift doesn't show that its peak could be seen. A small v is a vacancy.", "lab_check": "This method missed its lab check, whose mark was a mean miss of 25%. On 36 shifts of a host's atom with one or two known bonds changed, r²SCAN's mean miss was 0.63 eV, or 56% of the measured shifts' mean size (59% in HSE06 and 52% in PBEsol). Of the 34 that were measured at 0.3 eV or more, it gave 33 the right sign and 1 almost no shift, but it gave the smaller shift of Si–H in silicon the wrong sign. All are lines of O, C, Si, Ge or As, so no metal's line was checked, and none was measured at a lone defect in a bulk crystal. They are of the same bond at a surface, at an interface or in a film, where its strain, screening and charge differ. Our shift was too large in 13 of the 14 where our defect was charged (mostly O–H), and too small in 15 of the 22 where it was neutral. On 6 shifts between two forms of a guest, mostly in heavily doped or implanted samples, r²SCAN's mean miss was 2.55 eV (89%), with every sign right. Most of that miss is from two shifts in SiO₂ between forms of opposite charge, which it made about 2.5 times too large.", "known_error": "In our tests in r²SCAN, a cell about twice as large moved 35 shifts at 16 charged defects by a mean 0.02 eV (1.5% of their mean size) and at most 0.08, and 12 shifts at 6 neutral ones by a mean 0.04 eV (6%) and at most 0.15, at a deep defect in silicon. A cutoff of 600 eV with harder PAW files for the light elements moved 20 shifts by a mean 0.01 eV (0.7%). Like atoms' core levels in the perfect cells differ by up to 0.04 eV, and mostly by under 0.01, so a shift of under 0.1 eV means little. Searching 61 defects again, with three times the random moves, found a lower state at 7 of their 183 stable charges (4%).", "notes": ["A list of an atom's neighbours stops at twelve or fourteen, and may skip mere contacts, so more atoms can lie within its range of lengths.", "In our tests on a few gas molecules, the frozen core of this PAW file for S made S 2p shifts about 6% larger than all-electron ΔSCF's in PySCF.", "In our tests on a few gas molecules, this PAW file for Hf, with its frozen core, made Hf 4f shifts from the HfO₂ molecule's line about 0.3 eV (19%) larger than all-electron ΔSCF's in PySCF."], "lines": [{"line": "S 2p", "atom": "S1", "which": "the defect's own S", "neighbours_in_r²SCAN": "1 Ti at 2.29 Å, 3 Hf at 2.48 to 2.49 Å and 6 O at 2.72 to 2.93 Å", "Bader_charge_in_r²SCAN_e": -1.06, "against": "the line of S_O(0) in the same crystal", "shift_eV": {"r²SCAN": 0.33, "HSE06": 0.36, "PBEsol": 0.31}, "agreement_between_methods": "The three methods agree on the sign. They span 0.05 eV, or 15% of their mean size.", "parts_in_r²SCAN_eV": {"initial_state": 0.37, "screening": -0.04}, "alignment_and_images_included_in_r²SCAN_eV": -0.04, "reference_sites_in_r²SCAN": [{"neighbours": "5 Hf at 2.37 to 3.18 Å and 8 O at 2.68 to 3.00 Å", "Bader_charge_e": -1.11}]}, {"line": "Ti 2p", "atom": "Ti2", "which": "the defect's own Ti", "neighbours_in_r²SCAN": "5 O at 1.82 to 2.48 Å and 1 S at 2.29 Å", "Bader_charge_in_r²SCAN_e": 2.21, "against": "the line of Ti_Hf(0) in the same crystal", "shift_eV": {"r²SCAN": -0.72, "HSE06": -0.78, "PBEsol": -0.68}, "agreement_between_methods": "The three methods agree on the sign. They span 0.10 eV, or 14% of their mean size.", "parts_in_r²SCAN_eV": {"initial_state": -0.8, "screening": 0.08}, "alignment_and_images_included_in_r²SCAN_eV": 0.08, "reference_sites_in_r²SCAN": [{"neighbours": "7 O at 1.89 to 2.31 Å", "Bader_charge_e": 2.32}]}, {"line": "Hf 4f", "atom": "Hf7", "which": "the Hf whose bonds the defect changes most, or one of several such, which is on or near a site of its own, 2.5 Å from the nearest part of the defect", "neighbours_in_r²SCAN": "6 O at 2.02 to 2.26 Å and 1 S at 2.48 Å", "Bader_charge_in_r²SCAN_e": 2.58, "against": "the line of Hf in the perfect crystal", "shift_eV": {"r²SCAN": -0.38, "HSE06": -0.39, "PBEsol": -0.36}, "agreement_between_methods": "The three methods agree on the sign. They span 0.03 eV, or 8% of their mean size.", "parts_in_r²SCAN_eV": {"initial_state": -0.25, "screening": -0.13}, "alignment_and_images_included_in_r²SCAN_eV": 0.03, "reference_sites_in_r²SCAN": [{"neighbours": "7 O at 2.04 to 2.25 Å", "Bader_charge_e": 2.65}]}], "structure_in_r²SCAN": {"shape": "One S lies 0.34 Å from a 4-fold site of O, with 1 Ti at 2.29 Å, 3 Hf at 2.48 to 2.49 Å and 8 O at 2.72 to 3.03 Å. One Ti lies 0.45 Å from a 7-fold site of Hf, with 5 O at 1.82 to 2.48 Å and 1 S at 2.29 Å. Those two atoms are 2.29 Å apart. The site of O that holds S is of kind 1 of 2, which has 4 Hf at 2.14 to 2.25 Å in the perfect crystal.", "largest_force_eV_per_Å": 0.04, "triplet_above_the_closed_shell_at_this_structure_and_k_point_eV": 3.42, "nearest_and_most_shifted_atoms": {"columns": "atom, x, y and z (Å from the defect's middle), Bader charge (e), and initial-state shift (eV; Hf 4f, O 1s, S 2p and Ti 2p) from its own site in the perfect crystal, or for one of the defect's own atoms from its reference", "rows": ["S1 -0.330 -0.726 -0.821 -1.06 +0.37", "Ti2 0.331 0.727 0.821 +2.21 -0.80", "O3 1.179 2.034 -0.124 -1.22 +0.71", "O4 0.895 1.190 2.550 -1.23 +0.58", "O5 1.831 -0.513 0.872 -1.25 +0.31", "O6 -1.354 1.624 1.470 -1.33 +0.17", "Hf7 -1.768 0.176 -2.626 +2.58 -0.25", "O8 -1.055 -1.070 1.818 -1.32 -0.32", "Hf9 0.562 -2.590 -2.200 +2.58 -0.15", "Hf10 -2.192 -2.072 0.143 +2.59 -0.11", "O11 -1.222 1.797 -1.328 -1.31 -0.67", "O12 -0.150 -1.074 -3.582 -1.35 -0.12", "O13 -2.873 -1.391 -1.808 -1.30 -0.07", "O14 2.294 -1.484 -1.871 -1.29 -0.01", "O15 -1.037 -3.612 -1.150 -1.35 -0.02", "O16 1.309 -3.209 -0.265 -1.28 -0.02", "Hf17 2.968 -2.074 0.061 +2.65 +0.17"]}, "references": {"S_O(0)": "One S lies 0.70 Å from a 3-fold site of O, with 4 Hf at 2.37 to 3.05 Å and 8 O at 2.68 to 3.00 Å. The site of O that holds S is of kind 2 of 2, which has 3 Hf at 2.04 to 2.14 Å in the perfect crystal.", "Ti_Hf(0)": "One Ti lies on a 7-fold site of Hf, with 7 O at 1.89 to 2.31 Å."}, "primitive_cell_Å": ["5.1136 0.0000 -0.0068", "0.0000 5.1816 0.0000", "-0.8647 0.0000 5.2237"], "supercell_matrix": [[-1, 2, -1], [1, 2, 1], [2, -1, -1]], "nearest_image_Å": 12.4}, "run_times": ["r²SCAN relaxation in VASP, with core levels and a triplet's single point, 3 runs (144 atoms): 564 to 1,419 s each on 16 vCPUs (AMD EPYC).", "r²SCAN relaxation of the perfect cell in VASP, with core levels and Bader charges (144 atoms): 341 s on 16 vCPUs (AMD EPYC).", "r²SCAN single point in VASP, and its Bader charges in critic2, 4 runs (144 atoms): 248 to 400 s each on 16 vCPUs (AMD EPYC).", "r²SCAN single points without a core hole and with each, in VASP, from a semilocal warm-up, 5 runs (144 atoms): 305 to 2,594 s each on 16 vCPUs (AMD EPYC, Intel Xeon).", "HSE06 single point without a core hole, in VASP, from a semilocal warm-up, 4 runs (144 atoms): 1,096 to 4,694 s each on 16 vCPUs (Intel Xeon).", "HSE06 single point with a core hole, in VASP, from a semilocal warm-up, 8 runs (144 atoms): 1,254 to 13,012 s each on 16 vCPUs (AMD EPYC, Intel Xeon).", "PBEsol single points without a core hole and with each, in VASP, from a semilocal warm-up, 5 runs (144 atoms): 185 to 996 s each on 16 vCPUs (AMD EPYC).", "PBEsol single point without a core hole, in VASP, from a semilocal warm-up (144 atoms): 222 s on 16 vCPUs (AMD EPYC)."]}